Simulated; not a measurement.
{"property": "capture of carriers at a defect's level", "host": "β-Si₃N₄", "formula": "Si3N4", "space_group": "P6_3/m", "defect": "B on a site of Si next to P on a site of Si", "symbol": "B_Si–P_Si", "level": "(-1/-2)", "method": "Every value is calculated by DFT, and not measured, in our plane-wave PAW DFT code. Each is under its method's name: the screened hybrid HSE06; DD-r²SCAN, which is r²SCAN with a share of 1/ε∞ = 0.248 of unscreened exact exchange; the middle-range hybrid HISS; or plain r²SCAN, whose gap is too narrow. The cell has 168 sites, on r²SCAN's lattice, with one mean-value k-point and smooth cutoffs centred on 480 eV (HSE06 and HISS) and 510 eV (DD-r²SCAN and r²SCAN). Each charge's start came from a search of many sites, shapes and spins in r²SCAN and HSE06, on an earlier build. HSE06 relaxed those starts. To find two states that a downhill path joins, one charge's structure is then given the other charge and relaxed. Each method relaxed both states at those spins, and followed each along the line through the minima, with closed shells kept unpolarised. Lower electronic states were searched for at both minima's structures, and not at the other points. The points take a looser SCF tolerance than the default, which moved a test's energy by under 0.2 meV. Where the carrier leaves its orbital on the defect, the difference of the two curves is extended as a straight line. Levels have Kumagai and Oba's correction (Phys. Rev. B 89, 195205), and count from that method's own band edges. The ions beyond the cell are added, as a second vibration that a point charge displaces, to the relaxation energies, Huang–Rhys factors, light, barriers and cross-sections. Cross-sections follow Alkauskas, Yan and Van de Walle (Phys. Rev. B 90, 075202), on each method's anharmonic curves. All take HSE06's electron–phonon coupling with the bands within 26 meV of the edge, uncorrected for the cell's charge, and a point charge's Sommerfeld factor at HSE06's harmonic mean mass. That analysis is by our own code. There is no spin–orbit coupling, dispersion term, vibrational entropy or narrowing of the gap by vibrations.", "lab_check": {"result": "This kind missed most of the marks that were set before it was compared with measurements. Only its levels passed. The figures are HSE06's, mostly for Si, Ge and GaN, and no gate oxide or silicon nitride was checked.", "levels": "Passed in HSE06 and DD-r²SCAN, and missed in the other two. 55 of 57 were found, and missed by 0.13 eV on average (10% of the gap), and by up to 0.67. DD-r²SCAN's missed by 0.13, HISS's by 0.18 and r²SCAN's by 0.28. Differences within a host missed by 0.14 eV, which is 90% of their mean size, though those over 0.2 eV had the right sign in 93% of pairs. The only three in oxides (Ga₂O₃ and ZnO) were all about 0.4 eV too shallow (34 to 71% of their depth). HSE06's gaps of GaN and AlN are 8% too narrow, and the other hybrids' 5 to 16% too wide. Oxides' gaps may be further off.", "relaxation_energies": "Missed. 20 were too large by 0.17 eV on average (53% of the measured mean), as an offset and not a factor, and the other hybrids' were larger still. In GaN about 0.07 eV of that comes from how the measured ones are defined. Changes within a host were good to 28%, and those over 0.1 eV had the right sign in 96% of pairs. Ten phonon energies were 37% too low, largely as they leave out the ions beyond the cell.", "light": "Missed. All 16 energies were too low, by 0.45 eV on average (17%; DD-r²SCAN's missed by 12% and HISS's by 11%) and by up to 1.3 in ZnO, though changes over 0.2 eV within a host all had the right sign. Ten widths in GaN were within 11% on average, but their order was unreliable.", "cross_sections": "Missed badly. 30 of 44 got a value. The 16 that release under three times their relaxation energy were off by a median factor of 10, and by up to 10⁵. The other 14 were off by a median factor of about 6,000, and by up to 10¹⁰ or more, nearly all too low, as were all 7 at attractive centres.", "barriers": "Missed. The cross-sections' own had a value for only 11, which missed by 0.02 eV on average, or as much as their size. Of the 16 classical barriers on the curves, 8 were under 0.1 eV, and the rest were 0.12 to 2.3 eV. So a high barrier or a small cross-section here doesn't show that the real capture is slow."}, "known_error": "A random sample, of 69 levels of 25 defects, was repeated in HSE06 in a cell about twice as large, at one k-point. In gaps over 2 eV the levels moved by 0.3% of the gap on average, the relaxation energies by 1.5% of their mean and the barriers by 5% of theirs. In narrower gaps those were 1.3%, 7% and 27%, the last mostly in a few cases. Cross-sections typically moved under twofold, but at worst by over 10⁵ (in Ge). By the later, fuller set of those repeats, about one in nine distances between the minima, and one in seven Huang–Rhys factors, moved by 10% or more. Searching 26 crossings in all coordinates changed their barriers by about 20% of their mean, and lowered 5 by over 0.1 eV. In a small cell, VASP's HSE06 repeated 172 sums of the two relaxation energies to 0.3% of their mean in the wider gaps, and to 0.5% in the narrower. In one more it ended in another electronic state, and was 55% higher. A barrier that rests on an extended curve is rough. Searching 61 defects again, with three times the random moves, found a lower state at 7 of their 183 stable charges (4%).", "definitions": "Q is the mass-weighted distance along the straight line from the higher charge's minimum (x = 0) to the lower's (x = 1). A charge's relaxation energy is its energy at the other's structure above its own minimum. Its phonon energy is from the cell's curvature along Q about that minimum, and its Huang–Rhys factor counts the phonons in its relaxation. A barrier on the curves is the least classical energy at which the two states meet, with the carrier at its band's edge. Tunnelling or a crossing off the line can make a real activation energy far lower, and a repulsive centre's field adds to it. Marcus's is (released − λ)²/4λ, for the mean relaxation energy λ, where the two are within twofold. A capture is inverted if it releases more than the final charge's relaxation energy. Light's energies are vertical ones, between the level and that band's edge. They're given where they lie in the gap and both charges keep the carrier on the defect, and don't show that it glows. A width is at half height, for a Gaussian. It takes one vibration along the line for all those in the cell, and so is narrower than they would give wherever soft and stiff ones both take part. A cross-section is for direct capture by many phonons alone, into one final structure, and is the coefficient over √(3kT/m), with the density-of-states mass. It leaves out capture through excited or hydrogen-like states, other vibrations, Auger capture and light, so a real one can be far larger. The carrier is taken to be in its band, though many oxides trap holes by themselves. A host's atom between the sites, with an empty site beside it, has sometimes just swung aside by about 1 Å, with its bonds whole. A small v is a vacancy.", "notes_with_values_in_HSE06_unless_they_name_another_method": ["Some of these results are doubtful; see the notes after them."], "band_gap_eV": {"HSE06": 5.77, "DD-r²SCAN": 6.95, "HISS": 6.62, "r²SCAN": 4.99}, "level_above_valence_band_eV": {"HSE06": 2.84, "DD-r²SCAN": 3.52, "HISS": 3.46, "r²SCAN": 2.27}, "distance_between_the_minima_u½Å": {"HSE06": 2.58, "DD-r²SCAN": 2.46, "HISS": 2.47, "r²SCAN": 2.54}, "longest_move_of_an_atom_Å": {"HSE06": 0.43, "DD-r²SCAN": 0.41, "HISS": 0.41, "r²SCAN": 0.42}, "part_of_each_relaxation_energy_from_ions_beyond_the_cell_eV": 0.21, "states": [{"charge": -1, "net_spin_μB": 1, "structure_in_HSE06": "One P lies between the sites, with 3 N at 1.63 to 1.68 Å. One B lies on a 4-fold site of Si, with 4 N at 1.56 to 1.68 Å. Those two atoms are 2.84 Å apart.", "relaxation_energy_eV": {"HSE06": 1.24, "DD-r²SCAN": 1.35, "HISS": 1.4, "r²SCAN": 1.1}, "phonon_energy_meV": {"HSE06": 34, "DD-r²SCAN": 38, "HISS": 38, "r²SCAN": 34}, "Huang_Rhys_factor": {"HSE06": 32.0, "DD-r²SCAN": 32.0, "HISS": 33.0, "r²SCAN": 28.0}}, {"charge": -2, "net_spin_μB": 0, "structure_in_HSE06": "One P lies between the sites, with 3 N at 1.70 to 1.81 Å. One B lies on a 4-fold site of Si, with 4 N at 1.58 to 1.62 Å. A 4-fold site of Si is empty, 1.43 Å from the P and 3.12 Å from the B. Those two atoms are 2.75 Å apart.", "relaxation_energy_eV": {"HSE06": 1.75, "DD-r²SCAN": 1.78, "HISS": 1.81, "r²SCAN": 1.7}, "phonon_energy_meV": {"HSE06": 46, "DD-r²SCAN": 49, "HISS": 49, "r²SCAN": 46}, "Huang_Rhys_factor": {"HSE06": 35.0, "DD-r²SCAN": 34.0, "HISS": 34.0, "r²SCAN": 34.0}}], "electron_capture": {"reaction": "B_Si–P_Si(-1) + e⁻ → B_Si–P_Si(-2)", "centre": "repulsive", "energy_released_eV": {"HSE06": 2.93, "DD-r²SCAN": 3.43, "HISS": 3.17, "r²SCAN": 2.72}, "barrier_rests_on_an_extended_curve_in": "HSE06", "Marcus's_barrier_eV": {"HSE06": 0.34, "DD-r²SCAN": 0.56, "HISS": 0.38, "r²SCAN": 0.31}, "emitted_light_eV": {"HSE06": 1.18, "DD-r²SCAN": 1.65, "HISS": 1.36, "r²SCAN": 1.01}, "its_width_at_0_K_eV": {"HSE06": 0.74, "DD-r²SCAN": 0.75, "HISS": 0.76, "r²SCAN": 0.73}, "absorbed_light_that_frees_the_carrier_eV": {"HSE06": 4.17, "DD-r²SCAN": 4.78, "HISS": 4.57, "r²SCAN": 3.81}, "doubts_on_the_cross_section": "With the coupling at B_Si–P_Si(-1) instead, HSE06 gives 1.5e-19 cm².", "direct_multiphonon_cross_section_at_300_K_cm²": {"HSE06": 2.2e-18, "DD-r²SCAN": 4.2e-20, "HISS": 5.2e-19, "r²SCAN": 5.5e-18}, "its_range_among_the_hybrids_in_decades": 1.7, "in_HSE06": {"coupling_eV_per_u½Å": 0.075, "coupling_taken_at": "B_Si–P_Si(-2)", "Sommerfeld_factor_at_300_K": 0.0019, "coefficient_at_300_K_cm³_per_s": 3e-11, "cross_section_cm²": {"150 K": 9.3e-20, "450 K": 1.3e-17}, "its_activation_energy_near_300_K_eV": 0.12}}, "hole_capture": {"reaction": "B_Si–P_Si(-2) + h⁺ → B_Si–P_Si(-1)", "centre": "attractive", "energy_released_eV": {"HSE06": 2.84, "DD-r²SCAN": 3.52, "HISS": 3.46, "r²SCAN": 2.27}, "barrier_rests_on_an_extended_curve_in": "HSE06, DD-r²SCAN and HISS", "barrier_on_the_curves_eV": {"HSE06": "0.6 to 0.8, by where the extension begins", "r²SCAN": "not found, as the level stops moving"}, "Marcus's_barrier_eV": {"HSE06": 0.3, "DD-r²SCAN": 0.61, "HISS": 0.53, "r²SCAN": 0.14}, "emitted_light_eV": {"HSE06": 1.6, "DD-r²SCAN": 2.17, "HISS": 2.05, "r²SCAN": 1.17}, "its_width_at_0_K_eV": {"HSE06": 0.54, "DD-r²SCAN": 0.59, "HISS": 0.61, "r²SCAN": 0.48}, "absorbed_light_that_frees_the_carrier_eV": {"HSE06": 4.59, "DD-r²SCAN": 5.3, "HISS": 5.27, "r²SCAN": 3.98}, "doubts_on_the_cross_section": "An attractive centre often captures much faster through its hydrogen-like states.", "direct_multiphonon_cross_section_at_300_K_cm²": {"DD-r²SCAN": 4.8e-21, "HISS": 5.5e-20}, "its_range_among_the_hybrids_in_decades": 1.1, "in_HSE06": {"coupling_eV_per_u½Å": 0.043, "coupling_taken_at": "B_Si–P_Si(-1)", "Sommerfeld_factor_at_300_K": 41.0}}, "agreement_between_methods": {"the_level_lies": {"in the gap's lower half": "HSE06 and r²SCAN", "in the gap's upper half": "DD-r²SCAN and HISS"}, "the_lower_barrier_on_the_curves_is": {"the electron's": "DD-r²SCAN and HISS"}, "the_electron's_capture_is": {"inverted": "HSE06, DD-r²SCAN, HISS and r²SCAN"}, "the_hole's_capture_is": {"inverted": "HSE06, DD-r²SCAN, HISS and r²SCAN"}, "range_of_λ_among_the_hybrids_as_percent_of_its_mean": 7}, "atoms_in_HSE06": {"orbital_that_takes_the_carrier": "By Löwdin's projections at x = 0.5 and one k-point, which can make like atoms differ, it has 52% on P1 (mostly p), 16% on N4 (mostly p), 9% on N5 (mostly p) and 8% on N6 (mostly p), and 1% on the half of the atoms that is furthest from the defect.", "bonds_and_near_distances_that_change_most_Å_from_-1_to_-2": ["N6–P1 1.684 → 1.813", "N5–P1 1.659 → 1.755", "N4–P1 1.626 → 1.699", "N4–B1 1.683 → 1.618", "N6–Si2 1.774 → 1.735", "Si1–N5 1.769 → 1.736"], "columns": "atom | place at x = 0, in Å from the defect's middle | move to x = 1, in Å | moments at x = 0 and 1, in μB | Bader charges likewise", "nearest_atoms": ["P1 | 0.69 1.00 0.73 | -0.40 0.15 -0.02 | 0.48 0.00 | 2.71 2.04", "B1 | -0.69 -1.00 -0.73 | 0.02 -0.01 0.04 | 0.01 0.00 | 2.26 2.25", "N1 | -0.82 -2.56 -0.68 | 0.00 -0.02 0.00 | 0.00 0.00 | -2.33 -2.33", "N2 | -2.13 -0.32 -0.70 | -0.01 -0.01 0.00 | 0.00 0.00 | -2.33 -2.33", "N3 | 0.11 -0.51 -2.02 | 0.00 -0.01 0.01 | 0.00 0.00 | -2.33 -2.33", "N4 | 0.09 -0.51 0.67 | 0.00 -0.02 -0.02 | 0.14 0.00 | -2.18 -2.23", "N5 | 1.43 1.54 -0.65 | -0.07 0.01 0.02 | 0.09 0.00 | -2.28 -2.28", "N6 | 1.41 1.52 2.17 | -0.07 0.01 -0.02 | 0.09 0.00 | -2.27 -2.25", "N7 | 3.00 -0.51 0.78 | 0.06 -0.04 0.00 | 0.00 0.00 | -2.29 -2.31", "N8 | 0.56 3.75 0.76 | 0.04 0.07 0.00 | 0.03 0.00 | -2.38 -2.38", "Si1 | 1.38 3.31 -0.70 | 0.00 -0.02 0.00 | 0.02 0.00 | 3.18 3.18", "Si2 | 1.37 3.29 2.23 | 0.00 -0.02 0.00 | 0.02 0.00 | 3.18 3.18"]}, "curves_in_HSE06": {"columns": "x | Q in u½Å | the cell's energy in eV above its own minimum, of B_Si–P_Si(-1) | of B_Si–P_Si(-2). Brackets mark a point that the curve leaves out, as one charge's electrons are changing their state there or before it, and a dash one that wasn't obtained.", "points": ["-2.26 | -5.82 | (2.458) | –", "-1.55 | -4.00 | 1.338 | (5.249)", "-0.88 | -2.27 | 0.528 | (4.035)", "-0.37 | -0.97 | 0.115 | 2.640", "0.00 | 0.00 | 0.000 | 1.544", "0.25 | 0.64 | 0.061 | 0.910", "0.50 | 1.29 | 0.253 | 0.418", "0.75 | 1.93 | 0.584 | 0.107", "1.00 | 2.58 | 1.033 | 0.000", "1.29 | 3.32 | (1.535) | 0.142", "1.59 | 4.10 | – | 0.593", "1.92 | 4.94 | – | 1.383", "2.28 | 5.86 | – | 2.570"]}, "host_crystal": {"primitive_cell_Å": ["0.0000 0.0000 -2.9061", "3.8027 -6.5865 0.0000", "-7.6055 0.0000 0.0000"], "supercell_matrix": [[0, 2, 1], [0, 1, -1], [-4, -1, 0]], "nearest_image_Å": 13.2, "means_over_directions_in_r²SCAN": {"optical_permittivity": 4.02, "static_permittivity": 7.75, "mean_longitudinal_optical_phonon_meV": 130}, "masses_of_one_band_and_valley_in_HSE06": {"electron": {"density_of_states": 0.71, "harmonic_mean": 0.47}, "hole": {"density_of_states": 1.0, "harmonic_mean": 0.96}}}, "notes_on_the_results": {"notes_with_values_in_HSE06_unless_they_name_another_method": ["This B_Si–P_Si(-1) lies 0.96 eV above the lowest that was found at that charge, and so is metastable. The level between the two charges' lowest states is at 3.80 eV from the valence band's edge.", "B_Si–P_Si(-1) is never the lowest charge (a negative U), by at least 0.61 eV: 0 and -2 are equal at 4.41 eV from the valence band's edge.", "In B_Si–P_Si(-2), P has left its site.", "In the search for starts this pair at -2 lay above its separated parts at every Fermi level, so there it isn't bound, and would last only while they can't move.", "In r²SCAN the level stops moving along the line before it reaches the valence band. An excited state, which an extended curve may follow, or other motions could still take it there, so this doesn't show that holes are captured slowly.", "In r²SCAN the carrier moves to other atoms on the way to the valence band, and the curves follow it. Its first orbital might still reach the band."]}, "run_times": ["HSE06 relaxation and search for lower electronic states in our DFT code, 4 runs (168 atoms): 17 to 26 s each on one H100.", "HSE06 in our DFT code: both charges' relaxations, the points of both curves, and the searches for lower electronic states (168 atoms): 119 s on one H100.", "HSE06 relaxation of the perfect supercell, and band edges in the primitive cell, in our DFT code (168 atoms): 27 s on one H200.", "HSE06 electron–phonon couplings with the band edges in our DFT code (168 atoms): 97 s on one H100.", "DD-r²SCAN in our DFT code: both charges' relaxations, the points of both curves, and the searches for lower electronic states (168 atoms): 210 s on one H100.", "DD-r²SCAN relaxation of the perfect supercell, and band edges in the primitive cell, in our DFT code (168 atoms): 17 s on one H200.", "HISS in our DFT code: both charges' relaxations, the points of both curves, and the searches for lower electronic states (168 atoms): 266 s on one H100.", "HISS relaxation of the perfect supercell, and band edges in the primitive cell, in our DFT code (168 atoms): 37 s on one H200.", "r²SCAN in our DFT code: both charges' relaxations, the points of both curves, and the searches for lower electronic states (168 atoms): 473 s on 32 vCPUs (AMD EPYC 9755).", "r²SCAN relaxation of the perfect supercell, and band edges in the primitive cell, in our DFT code (168 atoms): 12 s on 32 vCPUs (AMD EPYC)."]}